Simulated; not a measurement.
{"formula": "CsK2Ho(PO4)2", "space_group": "P-3m1", "property": "Bader charges", "method": {"name": "r²SCAN, with Bader's analysis of the density", "program": "our DFT code", "known_error": "In our tests on ten compounds of lanthanides with 4f in the core, our DFT code's charge on the lanthanide was 0.03 to 0.08 e higher than VASP's, and no other element's differed by more."}, "notes": ["A Bader charge is not an oxidation state: in a salt it's usually smaller, and in an alloy it also counts how the atoms share the space.", "Our own script averages the atoms' charges, and gives any maximum of the density on a bond between two like atoms of a non-metal or metalloid to those atoms.", "The remaining notes are on the crystal's structure and ground state.", "Ho is calculated as trivalent, with its 4f electrons held in the core, so their moment and levels are left out. Its PAW file is pslibrary's, regenerated with an added f projector that was set by agreement with VASP.", "The gap in r²SCAN is usually too narrow, but the 4f levels that are left out, above all Pr's and Tb's, can really lie inside a wide gap, and make the real one narrower still."], "values": {"mean_charges_e": {"Cs": 0.88, "K": 0.87, "Ho": 2.3, "P": 3.86, "O": -1.58}, "mean_basin_volumes_Å3": {"Cs": 32.5, "K": 18.9, "Ho": 12.9, "P": 2.8, "O": 16.4}}, "structure": {"cell": {"a": 5.651, "c": 7.955}, "sites": [["Cs", "1a", 0, 0, 0], ["K", "2d", "1/3", "2/3", 0.254], ["Ho", "1b", 0, 0, 0.5], ["P", "2d", "1/3", "2/3", 0.7313], ["O", "2d", "1/3", "2/3", 0.9214], ["O", "6i", 0.1849, 0.8151, 0.6624]], "relaxed_in": "r²SCAN", "starting_structure": "a measured one from the Crystallography Open Database"}, "ground_state": {"method": "r²SCAN", "program": "our DFT code", "energy_above_hull_meV_per_atom": 0, "magnetic_order_without_4f_moments": "none"}, "run_times": {"this_property": ["Our DFT code, r²SCAN single point with Bader charges (14 atoms, 240 k-points): 15 s on 4 vCPUs (AMD EPYC)."]}}